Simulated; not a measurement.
{"formula": "Ni3Pt", "space_group": "Pmmn", "property": "Bader charges", "method": {"name": "r²SCAN, with Bader's analysis of the density", "program": "our DFT code", "known_error": "In our tests on over 100 crystals, our DFT code's and VASP's mean charges of an element differed by 0.01 e in the median, and by about 0.3 e at most, in perchlorates, where our DFT code's match a calculation with all the electrons."}, "notes": ["A Bader charge is not an oxidation state: in a salt it's usually smaller, and in an alloy it also counts how the atoms share the space.", "Our own script averages the atoms' charges, and gives any maximum of the density on a bond between two like atoms of a non-metal or metalloid to those atoms.", "Electrons between the atoms, as in an electride, count as an atom's unless the density has a maximum there.", "The values leave out spin–orbit coupling.", "The remaining notes are on the crystal's structure and ground state.", "r²SCAN can give a metal moments that are too large, or that the real one lacks, and can choose the wrong order."], "values": {"mean_charges_e": {"Ni": 0.22, "Pt": -0.67}, "mean_basin_volumes_Å3": {"Ni": 10.3, "Pt": 16.8}}, "structure": {"origin_choice": 2, "cell": {"a": 4.186, "b": 5.132, "c": 4.428}, "sites": [["Ni", "2a", 0.25, 0.25, 0.1832], ["Ni", "4e", 0.25, 0.0003, 0.6683], ["Pt", "2b", 0.25, 0.75, 0.1645]], "relaxed_in": "r²SCAN", "starting_structure": "a calculated one from the Alexandria database"}, "ground_state": {"method": "r²SCAN", "program": "our DFT code", "energy_above_hull_meV_per_atom": 39, "magnetic_order": "ferromagnetic"}, "notes_on_the_results": {"notes": ["The remaining notes are on the crystal's structure and ground state.", "The crystal lies 39 meV per atom above another structure of this formula, one from the Materials Project in space group Pm-3m."]}, "run_times": {"this_property": ["Our DFT code, r²SCAN single point with Bader charges (8 atoms, 896 k-points, spin-polarised): 47 s on 16 vCPUs (AMD EPYC)."]}}